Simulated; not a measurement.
{"property": "binding of a point defect to a dislocation", "host": "GaSb", "host_structure": "zinc-blende", "dislocation": "30° Shockley partial", "burgers_vector": "1/6⟨112⟩, 2.50 Å long", "line": "⟨110⟩", "glide_plane": "{111}", "core": "Sb core", "form": "glide set, with its core atoms paired along the line", "defect": "Fe in place of Ga", "series": ["Substitutes for Ga, and its vacancy, at the 30° Shockley partial (Sb core) in GaSb, by defect", "Fe in place of Ga at the dislocations of GaSb, by dislocation"], "definition": "The defect's energy in the perfect crystal less that at its best place found at the core, each over the same cell without it, so that a positive value means attraction. The defect is defined by the atoms added and removed, and may take any shape. The main value has the Fermi level at the middle of each method's own gap, and on each side the charge that HSE06 makes stable there, among those found. The cores' own bands keep their filling.", "cell": "A periodic cell of 576 atoms, 17.3 Å long along the line, has two straight dislocations of opposite sign, joined by a ribbon of intrinsic stacking fault. Each lies 21 Å from the nearest other, and the cell was strained to cancel its mean stress, except along the line. The two cores are chemically unlike, and can carry opposite charges, which shifts each one's electrostatic potential. One dislocation takes the defect.", "method": "Plane-wave PAW DFT in our DFT code, at 0 K, with no vibrations or spin–orbit coupling. Every run has a cutoff of 330 eV (the middle of its fade, and below the program's default for many elements), with our DFT code's larger frozen core for Sb, and Gaussian smearing of 0.01 eV. r²SCAN relaxed the structures, at its own lattice. The values in HSE06 and a dielectric-dependent r²SCAN hybrid (6.4% exact exchange, which is 1/ε∞ in r²SCAN) are single points on those. Each supercell's energy follows our DFT code's search for lower electronic states, magnetic ones included. The exceptions are these runs, which lacked the memory for it, and began from r²SCAN's moments, or had no spin where it had none: HSE06 at the core, at the charge 0; HSE06 in the perfect crystal, at the charge 0. Of those, each open shell was also run with its total moment 2 μB higher, and where possible lower, and takes the lowest energy. The reference is a perfect supercell of 576 atoms with the same length along the line. Forces are under 0.02 eV/Å, at the k-point (¼, ¼, ¼). Charged cells have Kumagai and Oba's correction, with r²SCAN's static permittivity (a mean of 16.8), and the two cells are aligned by the potential at the atoms farthest from the cores. A charge counts only where our own test finds its carriers bound to the defect, and not spread through the cell or along a core. A carrier that only a hybrid's own relaxation would trap is missed.", "search": "At the core the learned potential PET-OMat made 68 relaxations, from unlike sites and from random leaps. At each charge of the main search another learned potential relaxed 48 starts. DFT relaxed 14 structures: the lowest of those and some sites picked for their strain or bonding, and at other charges its own lowest and some with a bond opened. The perfect crystal was searched likewise, with 6 in DFT.", "known_errors": "This kind of calculation missed its small check against measurements. In Si, r²SCAN binds neutral O 44% and neutral B 90% more strongly than measured, and neutral Au 53% more weakly, though measurements average over sites. A weaker check of sites, mostly against images of nitride alloys, passed with 9 of 10: in eight cases in GaN, AlN and diamond (four from one experiment) r²SCAN puts the solute on the observed side of the core, as its size alone would, and in GaN it picks the dislocation that gathers more Al, but not the one that gathers more Mg. Binding energies in other hosts, and the charge levels, are unchecked. In 15 repeats, a cell with 1.8 times the atoms changed r²SCAN's binding by 0.025 eV (3%) on average, and by up to 0.08 eV (20%) for a charged dopant in GaAs. In 5, a longer line changed it by 0.016 eV (1%) on average. In 29 random cases, two searches from different seeds, one twice as wide and neither with exchanges of atoms, gave main values within 0.05 eV in 25. For a vacancy and an interstitial in SiC they differed by 0.6 and 0.7 eV (19 and 66%). In 6 cases the energy at some charge differed by over 0.1 eV, so the other charges and the levels are less sure. On 67 bindings in 14 semiconductors, r²SCAN in VASP differed by 0.024 eV (2%) on average, and at most by 0.18 eV (43%), for Cu in InP. That leaves out five in which VASP ended in another spin state, and those in which it gave no value. In 58 tests of r²SCAN, PBEsol and RPBE on small cells, these settings gave forces within 0.5% of those at 600 eV with the default cores.", "doubts": ["A charged defect's binding here includes the electrostatic potential of a charged line, which depends on the distance to the other core, and in a real crystal on its screening.", "Some of these results are doubtful; see the notes after them."], "charge": {"at_the_core": -1, "in_the_perfect_crystal": -1}, "binding_energy_eV": {"r²SCAN": 0.44, "HSE06": 0.45, "dielectric-dependent r²SCAN hybrid": 0.46}, "agreement": "All find attraction. They span 0.02 eV, or 4% of their mean size.", "by_charge": {"+1": {"r²SCAN at the core": "leaves holes in a band", "r²SCAN in the perfect crystal": "leaves holes in a band"}, "0": {"r²SCAN at the core": "4 Sb at 2.58–2.60 Å, 5.0 μB, and metastable, as freeing carriers to a band gains 0.29 eV", "r²SCAN in the perfect crystal": "4 Sb at 2.62 Å, 5.0 μB"}, "−1": {"r²SCAN at the core": "4 Sb at 2.63–2.65 Å, 4.0 μB", "r²SCAN in the perfect crystal": "4 Sb at 2.61 Å, 4.0 μB", "binding_eV": {"r²SCAN": 0.44, "HSE06": 0.45}}, "−2": {"r²SCAN at the core": "4 Sb at 2.55–2.61 Å, 3.0 μB, but not stable while the clean core is neutral, so the core itself may hold these carriers", "r²SCAN in the perfect crystal": "not calculated"}}, "charge_levels": {"about": "Transitions between the charges that count, in eV above the perfect crystal's valence edge, so with no shallow, hydrogen-like ones. HSE06 has only the charges that r²SCAN makes stable, or nearly so, in or near its gap, at the core or in the crystal. The core's are given only within the window in which the clean core stays neutral, as judged by the clean array's bands and by opening a bond to trap two carriers.", "r²SCAN": {"crystal's_gap": 0.42, "in_the_perfect_crystal": {"0/−1": 0.12}, "window": [0.09, 0.36], "at_the_core": "none found", "binding_eV_with_the_Fermi_level_at_the_window's_ends": [0.4, 0.44]}, "HSE06": {"crystal's_gap": 0.78, "in_the_perfect_crystal": "none found", "window": [0.1, 0.65], "at_the_core": "none found", "binding_eV_with_the_Fermi_level_at_the_window's_ends": [0.45, 0.45]}}, "by_place": {"about": "r²SCAN's binding at each unlike place that it relaxed, with the charge 0 there and in the perfect crystal. It leaves out 3 where the defect didn't hold that charge or the other dislocation changed, which may be lower.", "columns": ["x from the core's middle (Å)", "y", "the clean site's volume (% over the crystal's)", "nearest atoms", "binding (eV)"], "rows": [[1.1, -7.4, -2.6, "4 Sb at 2.58–2.60 Å", 0.02], [-8.9, -10.7, 0.1, "4 Sb at 2.61–2.62 Å", 0.01, "between the dislocations"]]}, "structures_in_r²SCAN": {"about": "Of the main states. Atoms are given in Å from the guest, with z along the line, and at the core y normal to {111}. The crystal's nearest neighbours are 2.66 Å apart. A Löwdin charge depends on its basis, and suits only a comparison of the two places.", "clean_core": {"period_ang": 8.67, "in_8.67_ang_of_line": {"rings_of_3_4_5_or_7_atoms": {"5": 3}, "atoms_without_their_four_usual_neighbours": {"Sb bonded to 3 Ga and 1 Sb": 2}}, "shortest_and_longest_bonds_ang": {"Ga–Sb": [2.61, 2.76], "Sb–Sb": [2.93, 2.93]}, "least_and_greatest_bond_angle_deg": [92, 123]}, "at_the_core": {"ang_from_the_core's_middle": 2.3, "side": "level with its middle", "clean_site's_Voronoi_volume_percent_over_the_crystal's": 7.0, "clean_site's_neighbours": {"Sb": 4}, "electron's_potential_energy_at_the_clean_site_over_the_far_atoms'_eV": -0.22, "nearest_atoms": "4 Sb at 2.63–2.65 Å", "ang_off_its_site": 0.04, "host_atoms_that_moved_over_0.3_bonds": 0, "Lowdin_charge_e": 0.86, "moment_added_to_the_cell_muB": 4.0, "guest's_Hirshfeld_moment_muB": 3.34, "charge_correction_eV": 0.04, "atoms": ["Fe 0.00 0.00 0.00", "Sb 2.16 -1.09 -1.04", "Sb 0.32 2.55 0.62", "Sb -1.22 -0.90 2.17", "Sb -1.43 -0.97 -2.01", "Ga -0.98 3.47 -1.55", "Ga -0.21 -0.04 -4.16", "Ga 2.18 -3.67 -0.42", "Ga -3.87 -0.04 -1.96", "Ga -1.48 -3.57 2.09", "Ga -3.71 -0.04 2.36", "Ga -0.25 0.00 4.49", "Ga -1.54 -3.60 -2.26", "Sb -0.31 -4.52 -0.13", "Ga 2.84 3.43 0.93", "Ga -0.99 3.53 2.71", "Sb 0.25 2.58 -3.75", "Ga 4.56 -0.07 -0.77", "Sb 2.16 -1.15 -3.96", "Sb -3.55 2.62 -1.68"]}, "in_the_perfect_crystal": {"nearest_atoms": "4 Sb at 2.61 Å", "ang_off_its_site": 0.01, "host_atoms_that_moved_over_0.3_bonds": 0, "Lowdin_charge_e": 0.85, "moment_added_to_the_cell_muB": 4.0, "guest's_Hirshfeld_moment_muB": 3.32, "charge_correction_eV": 0.04, "atoms": ["Fe 0.00 0.00 0.00", "Sb 1.23 -0.87 2.13", "Sb 1.23 -0.86 -2.13", "Sb -2.46 -0.87 0.01", "Sb 0.01 2.61 -0.01", "Ga -3.74 -0.01 -2.14", "Ga -1.23 3.54 2.14", "Ga 1.26 -3.50 -2.17", "Ga 3.73 -0.01 2.17", "Ga 0.03 -0.02 4.32", "Ga -3.75 -0.02 2.14", "Ga -2.52 -3.51 0.00", "Ga 0.03 -0.01 -4.32", "Ga 1.27 -3.51 2.19", "Ga 3.73 -0.01 -2.19", "Ga -1.23 3.55 -2.14", "Ga 2.47 3.55 0.00"]}}, "notes_on_the_results": {"doubts": ["Our DFT code warned of gap_may_close in HSE06 and the dielectric-dependent r²SCAN hybrid."]}, "run_times": ["r²SCAN relaxation of the host alone in the dipole's cell, with a search for lower electronic states, in our DFT code (576 atoms): 65 s on one H100.", "a search of a defect's sites and shapes, with the learned potential PET-OMat, 2 runs (576 atoms): 98 to 189 s each on 16 vCPUs (Intel Xeon).", "r²SCAN relaxation of the defect in the dipole's cell, with a search for lower electronic states, in our DFT code, 14 runs (576 atoms): 170 to 290 s each on one H100.", "relaxations with a learned potential, and not DFT, 7 runs (576 atoms): 3 to 9 s each on one shared H100.", "HSE06 single point of the defect in the dipole's cell, with a search for lower electronic states, in our DFT code, which lacked memory, which ended unfinished: 2,493 s on 32 vCPUs (AMD EPYC).", "HSE06 single point of the defect in the dipole's cell, with no search for lower electronic states, in our DFT code (576 atoms): 102 s on one H100.", "HSE06 single point of the defect in the dipole's cell, at another total spin and with no search for lower electronic states, in our DFT code, 2 runs (576 atoms): 112 to 283 s each on one H100.", "HSE06 single point of the host alone in the dipole's cell, with a search for lower electronic states, in our DFT code (576 atoms): 136 s on one H100.", "HSE06 single point of the defect in the dipole's cell, with a search for lower electronic states, in our DFT code, 2 runs (576 atoms): 480 to 776 s each on one H100.", "r²SCAN relaxation of carriers that the clean core traps, in the dipole's cell, with a search for lower electronic states, in our DFT code, 2 runs (576 atoms): 65 to 72 s each on one H100.", "HSE06 single point of carriers that the clean core traps, in the dipole's cell, with a search for lower electronic states, in our DFT code (576 atoms): 144 s on one H100.", "dielectric-dependent r²SCAN hybrid single point of the defect in the dipole's cell, with a search for lower electronic states, in our DFT code (576 atoms): 701 s on one H100.", "dielectric-dependent r²SCAN hybrid single point of the host alone in the dipole's cell, with a search for lower electronic states, in our DFT code (576 atoms): 178 s on one H100.", "r²SCAN relaxation of the host alone in the perfect supercell, with a search for lower electronic states, in our DFT code (576 atoms): 57 s on one H100.", "r²SCAN relaxation of the defect in the perfect supercell, with a search for lower electronic states, in our DFT code, 6 runs (576 atoms): 177 to 549 s each on one H100.", "HSE06 single point of the defect in the perfect supercell, with a search for lower electronic states, in our DFT code, which lacked memory, which ended unfinished: 2,263 s on 32 vCPUs (AMD EPYC).", "HSE06 single point of the defect in the perfect supercell, with no search for lower electronic states, in our DFT code (576 atoms): 109 s on one H100.", "HSE06 single point of the defect in the perfect supercell, at another total spin and with no search for lower electronic states, in our DFT code, 2 runs (576 atoms): 110 to 269 s each on one H100.", "HSE06 single point of the host alone in the perfect supercell, with a search for lower electronic states, in our DFT code (576 atoms): 136 s on one H100.", "HSE06 single point of the defect in the perfect supercell, with a search for lower electronic states, in our DFT code (576 atoms): 1,030 s on one H100.", "dielectric-dependent r²SCAN hybrid single point of the defect in the perfect supercell, with a search for lower electronic states, in our DFT code (576 atoms): 667 s on one H100.", "dielectric-dependent r²SCAN hybrid single point of the host alone in the perfect supercell, with a search for lower electronic states, in our DFT code (576 atoms): 161 s on one H100."]}